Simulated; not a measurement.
{"formula": "Au2InAl2", "space_group": "P6_3/mmc", "property": "relaxed structure and formation energy", "method": {"name": "r²SCAN", "program": "our DFT code", "known_error": "On alloys and other crystals with few anions or none in our tests, it missed measured formation enthalpies by 0.05 eV per atom and volumes by 1.5% on average. Its competing phases and elements may have used any of our builds. Put on one zero, their energies agreed within 0.13 meV per atom in nine of ten, but about one magnetic run in fifty ended in another state."}, "notes": ["A learned potential took the relaxation's first steps, and DFT finished it. No distortion of lower symmetry was looked for, except any that an order of spins or orbitals brings, so the crystal may be unstable against one.", "The values with spin–orbit coupling rest on a further run, with no atom moved. All the others leave it out. In our tests on six compounds, our DFT code and VASP differed by 0.01 eV per atom on average in the coupling's effect on the formation energy.", "The hull is built from a list of measured and predicted phases of these elements, in the same method. Most of those were relaxed by a learned potential and then loosely by DFT, which in a few left the potential's cell as it was.", "In our tests the cohesive energies of 22 transition metals missed by 0.4 eV per atom on average, and a compound carries its elements' errors in proportion.", "The states at the Fermi level are averaged over about 0.1 eV.", "The formation energy is relative to fcc Au, tetragonal In and fcc Al.", "Our list of phases has no other structure of this formula, so none was compared."], "values": {"formation_energy_eV_per_atom": -0.387, "energy_above_hull_meV_per_atom": 15, "cohesive_energy_eV_per_atom": 3.67, "band_gap_eV": 0.0, "states_at_fermi_level_per_eV_per_atom": 0.35, "unenhanced_sommerfeld_coefficient_mJ_per_K2_per_mol_of_atoms": 0.83, "density_g_per_cm3": 9.46, "volume_Å3_per_atom": 19.76, "magnetic_order": "none", "formation_energy_with_spin_orbit_eV_per_atom": -0.423, "band_gap_with_spin_orbit_eV": 0.0, "states_at_fermi_level_with_spin_orbit_per_eV_per_atom": 0.34, "dimensions_of_bonding": 3, "is_polar": false, "nearest_neighbours_Å": {"Au–Al": 2.56, "Au–In": 2.85}, "neighbours": {"Au": "4 Al (1 at 2.56 and 3 at 2.59 Å), 3 In at 2.85 Å and 1 Au at 2.97 Å", "In": "6 Au at 2.85 Å and 6 Al at 3.39 Å", "Al": "4 Au (1 at 2.56 and 3 at 2.59 Å), 3 Al at 2.96 Å and 3 In at 3.39 Å"}, "lowest_mixture_of_other_formulas": [{"formula": "AuAl2", "space_group": "Fm-3m", "share_of_atoms": 0.48, "formation_energy_eV_per_atom": -0.483, "structure_is_from": "the Materials Project"}, {"formula": "AuIn2", "space_group": "Fm-3m", "share_of_atoms": 0.3, "formation_energy_eV_per_atom": -0.312, "structure_is_from": "the Materials Project"}, {"formula": "Au7Al4", "space_group": "P2_1/m", "share_of_atoms": 0.22, "formation_energy_eV_per_atom": -0.349, "structure_is_from": "our own calculations"}], "energy_above_that_mixture_meV_per_atom": 15}, "structure": {"cell": {"a": 4.22, "c": 12.809}, "sites": [["Au", "4f", "1/3", "2/3", 0.134], ["In", "2b", 0, 0, 0.25], ["Al", "4f", "1/3", "2/3", 0.5655]], "relaxed_in": "r²SCAN", "before_relaxation": {"source": "a calculated one, made by putting other elements into a structure from the Materials Project or the Crystallography Open Database and relaxing it with the learned potential PET-OMat", "space_group": "P6_3/mmc", "cell": {"a": 4.24, "c": 13.013}, "sites": [["Au", "4f", "1/3", "2/3", 0.132], ["In", "2b", 0, 0, 0.25], ["Al", "4f", "1/3", "2/3", 0.5653]]}}, "notes_on_the_results": {"notes": ["The relaxed crystal is itself among the listed phases, one built by analogy with a form of Au₂InGa₂.", "No lower state came from starting with parallel spins."]}, "run_times": {"relaxation_and_ground_state": ["Our DFT code, r²SCAN single point, 5 runs (10 atoms): from 6 s (243 k-points, light settings) to 16 s (576 k-points) on 4 vCPUs (AMD EPYC), summing to 58 s.", "Our DFT code, r²SCAN relaxation (10 atoms, 243 k-points, 4 steps): 14 s on 4 vCPUs (AMD EPYC).", "Our DFT code, r²SCAN relaxation (10 atoms, 576 k-points, 4 steps): 12 s on 16 vCPUs (AMD EPYC).", "Our DFT code, r²SCAN single point with band energies (10 atoms, 300 k-points, bands at 108 k-points): 8 s on 16 vCPUs (AMD EPYC).", "Our DFT code, r²SCAN single point with density of states (10 atoms, 147 k-points, 1,176-point k-mesh for the density of states): 16 s on 4 vCPUs (AMD EPYC).", "Our DFT code, r²SCAN+SOC single point with density of states (10 atoms, 147 k-points, 1,176-point k-mesh for the density of states): 16 s on 16 vCPUs (AMD EPYC).", "Together these used 15 vCPU-minutes."]}}